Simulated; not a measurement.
{"formula": "Y(OH)3", "space_group": "P6_3/m", "property": "large polarons", "method": {"name": "r²SCAN, by Fröhlich's model and Feynman's solution of it, from the band masses, the Born charges and the vibrations at Γ", "program": "dft", "known_error": "In our tests on six simple semiconductors and halides, the electrons' coupling lay within 20% of the value that follows from measurements in five (listed by Devreese, arXiv:cond-mat/0004497) and was half of it in CuCl (whose measured phonon we took from memory), and holes, edges of d or f bands and compounds of Pb, Bi or Po weren't tested."}, "notes": ["Masses are in electron masses, at the polar phonons' energy from each band edge, and α is the Fröhlich coupling. The model leaves out short-range forces, which can trap a carrier whatever its α.", "The remaining notes are on the crystal's structure and ground state.", "The gap in r²SCAN is typically 20 to 30% too narrow, by our tests."], "caution": "The crystal's structure or ground state is in some doubt; see the notes after the results.", "values": {"electron_frohlich_coupling": 2.86, "electron_polaron_binding_meV": 193, "electron_polaron_mass_m_e": 1.2, "hole_frohlich_coupling": 4.17, "hole_polaron_binding_meV": 284, "hole_polaron_mass_m_e": 4.3, "mean_longitudinal_polar_phonon_meV": 65}, "structure": {"cell": {"a": 6.28, "c": 3.532}, "sites": [["Y", "2c", "1/3", "2/3", 0.25], ["O", "6h", 0.396, 0.0846, 0.25], ["H", "6h", 0.2767, 0.1381, 0.25]], "relaxed_in": "r²SCAN", "starting_structure": "a measured one from the Crystallography Open Database"}, "ground_state": {"method": "r²SCAN", "program": "dft", "energy_above_hull_meV_per_atom": 0, "magnetic_order": "none"}, "notes_on_the_results": {"notes": ["ε∞ is 3.13 and ε₀ is 19.2, and 1/ε∞ − 1/ε₀, as a mean over directions, is 0.249. The longitudinal polar modes that screen most lie between 55 and 97 meV.", "Electrons, at Γ: the conductivity mass is 0.63, and α uses ⟨√m⟩² = 0.61. Summed over the polar modes, α is 2.86, and with a mean phonon of 65 meV the length √(ħ/2mω) is 9.8 Å. The polaron is bound by 193 meV, and its mass is 1.2.", "Holes, at Γ: the conductivity mass is 1.3, and α uses ⟨√m⟩² = 1.3. Summed over the polar modes, α is 4.17, and with a mean phonon of 64 meV the length √(ħ/2mω) is 6.7 Å. The polaron is bound by 284 meV, and its mass is 4.3. With the band's anisotropy, the coupling adds to the polaron's mass, to first order, as α = 5.05 would in a round band. By direction and band, the masses run from about 0.56 to 2.1 or more, so one mass stands for them only roughly. The band is no ellipsoid, and by a rough estimate its warping could change the polaron's mass by a tenth to a fifth.", "Each band within 0.12 eV of an edge is calculated out to 0.4 Å⁻¹ from it, and interpolated smoothly between the calculated directions. The conductivity mass is from the carriers' mean squared speed in those bands, by Boltzmann's weights. Their kT is set to two fifths of the phonons' energy, so that a parabolic band's current would be carried at that energy.", "For the coupling and the range of masses, a band is taken as a parabola in each direction, which understates α and the polaron's mass where it flattens further out. Where it doesn't reach the phonons' energy, the parabola is fitted where it comes nearest to that, and is rough. In the coupling, a split-off band counts by its Boltzmann factor at 300 K, or is left out if it's over 0.04 eV away and flat in some direction. A polaron's mass is the conductivity mass times the factor that Feynman's whole solution gives for the ellipsoid that best fits its band.", "The remaining notes are on the crystal's structure and ground state.", "Learned potentials relaxed some other structures of this formula and put them higher, and DFT didn't calculate them, so one may still be lower."]}, "run_times": {"this_property": ["r²SCAN DFPT Γ-point phonons, permittivity and Born charges with their ground state (14 atoms, 112 k-points, further k-points of its own for the field's response): 14 s on 16 vCPUs (AMD EPYC).", "r²SCAN single point with band energies (14 atoms, 112 k-points, bands at 49 k-points): 7 s on 4 vCPUs (AMD EPYC).", "Together these used 4.2 vCPU-minutes."]}}